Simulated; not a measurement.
{"defect": "a vacancy of O", "place": "1.9 Å from the electrode's outer plane at interface 1", "stack": "amorphous Al₂O₃ between TaN(001) electrodes", "series": ["A vacancy of O, in a stack of amorphous Al₂O₃ between TaN(001) electrodes, by its depth", "A vacancy of O at the interface, for amorphous Al₂O₃ between electrodes, by the electrode"], "model": "The clean cell has 315 atoms and an area of 126 Å², with sides of 11.2 and 11.2 Å. It repeats the electrode and the oxide with no vacuum, so it's a shorted capacitor with two interfaces, whose outer planes of metal are 17.7 Å apart. The electrode is 5 atomic planes of stoichiometric rock-salt TaN(001). It has r²SCAN's lattice. The oxide has its exact formula, with no further oxygen for the electrode. So thin a glass lies partly in layers along the electrodes. The learned potential PET-MAD melted the oxide and cooled it over 19 ps to its bulk's density, with springs that kept the electrode whole and the layers from mixing. r²SCAN took one of 2 such stacks, in which less space charge was frozen than in the lowest, tried 14 local disturbances on it (none of the last round lowered it by over 0.06 eV), and relaxed its atoms and period. It is one model, and a real interface has many structures. A barrier comes from a straight line through the oxide's inner potentials, extended towards the metal, though in a glass they can bend. ", "method": "Plane-wave PAW DFT, with waves that fade out about a cutoff of 510 eV and end at 561, a shifted 2×2×1 k-mesh and 0.2 eV of Gaussian smearing, extrapolated to none. The meta-GGA r²SCAN relaxed all the atoms. The screened hybrid HSE06, the meta-GGA LAK and the GGA PBEsol are single points on its structures. Each functional's last run had a search for lower electronic states, and a free spin unless a note says otherwise. A hybrid gives the oxide the widest gap of these, and is the least suited to the metal. The learned potential PET-MAD relaxed 13 starts at this site. r²SCAN relaxed 3 of the resulting forms. Before r²SCAN's lowest form was chosen, another learned potential relaxed 64 distortions of the best so far, and r²SCAN relaxed 3 of the new forms that it gave. The lattice is the clean stack's. Every formation energy includes r²SCAN's step to a 4×4×1 mesh, which is +0.00 eV. The oxide's band edges are its bulk's in the same functional, lined up by the potential at its inner atoms. A glass's lie in the tails of its bands. The cell is neutral, so any charge on the defect comes from the electrodes, whose Fermi level sets it. Every value is for this cell's 8.0 × 10¹³ defects per cm², with no correction to a lone defect. Inside the oxide that density favours smaller charges, lowers a positive defect's levels and raises a negative one's. No value has vibrations or temperature.", "known_errors": "Against 10 measured barriers for electrons, in stacks with stoichiometric interfaces, HSE06 was 1.34 eV off on average (42% of their size), mostly too low. That failed our check, as it did no better between like cases than predicting no change. Against 8 measured barriers for electrons, in stacks with oxidised interfaces, HSE06 was 0.80 eV off on average (25% of their size), mostly too low. That failed our check, as it did no better between like cases than predicting no change. A defect's shift of the barrier had the measured sign in 9 of 9 cases in HSE06, as a median over sites, though 7 of those medians were under 0.1 eV. No formation energy or size of a shift was checked. Where this model's barriers differ from a real gate's, a defect inside the oxide can take another charge there, and its energy differs by about its charge times that. In r²SCAN, doubling the cell's area (at one k-point) lowered the formation energies of charged defects inside the oxide by 0.07 to 0.21 eV in HfO₂ (four cases, averaging 3.5% of their mean size) and by 0.4 to 0.5 eV in SiO₂ (three, 23%). It moved two in amorphous Al₂O₃ by −0.1 and +0.7 eV, the second of which had rebuilt the small cell's glass, and two at an interface by up to 0.06 eV. A harder search, from other random starts, agreed within 0.02 eV in 22 of 23 sampled cases, and lowered one O vacancy in a glass by 1.4 eV (23%). Both used only PET-MAD. Further starts from another learned potential lowered 5 of 50 cases by over 0.1 eV, by a median of 0.4 eV (19%) and up to 4.8, and the method says whether this case had those. No search annealed, so a lower form can still be missed, above all in a glass.", "notes": ["In r²SCAN the bonding also changed over 5 Å from the defect (Al293–O295), which is particular to this model, and the bands' shifts include that dipole. Atoms there moved by up to 1.2 Å, so in another cell the energy could differ by half an eV or more.", "The barrier's shift is this form's, and not the defect's in general. In r²SCAN another form, in which no atom has left its site, is 0.35 eV higher, and at this cell's density shifts it by +0.03 eV instead of +0.33.", "The clean oxide has filled states of its own in its gap, 1.7 eV under the Fermi level in r²SCAN.", "In HSE06, LAK and r²SCAN the program warned that some Bader basins are unstable, as they can be in a metal, so those atoms' charges are less sure."], "conventions": "A formation energy exchanges atoms with O₂ molecules. Edges and peaks count from the Fermi level, and the near atoms' places from the defect, with z rising through the oxide from interface 1 to 2. The barrier runs from the Fermi level to the oxide's conduction edge. The bands' shift fades towards a far electrode because the two are shorted. The barrier's shift follows that of the bands back to the nearer interface, and a positive one raises the electrode's effective work function. A peak is one in the density of Kohn–Sham states on the oxide's atoms near the defect, between −5 and +2.8 eV, and isn't a charge transition level. An orbital of both spins that lay wholly on those atoms would count as two states. The energy of moving this site's O atom elsewhere is the vacancy's formation energy plus that of the O in its new place, in a separate cell with r²SCAN's structure, so the two don't interact. An O that is added at the interface often takes another's site and pushes that one along it or into the oxide, so its energy depends on this model's structure.", "the_site_in_the_clean_stack_in_r²SCAN": [{"atom": "O191", "bonds_angstrom": ["Al 1.80", "Al 1.95", "Ta 2.12"], "bader_charge": -1.61}], "formation_energy_eV": {"HSE06": 5.47, "LAK": 5.97, "r²SCAN": 5.78, "PBEsol": 5.35}, "shift_of_that_barrier_eV": {"HSE06": 0.36, "LAK": 0.36, "r²SCAN": 0.33, "PBEsol": 0.32}, "agreement_of_the_functionals": {"formation_energy": "the same sign in all, with a spread of 0.62 eV, or 11% of its mean size", "shift_of_the_barrier": "the same sign in all, with a spread of 0.04 eV, or 12% of its mean size"}, "relaxed_structure": {"r²SCAN": {"bonds_angstrom": {"Al175": {"O276": 1.79, "O148": 1.83, "O190": 1.88, "Ta124": 2.89}, "Al249": {"O144": 1.78, "O310": 1.85, "O265": 1.91, "N112": 1.94, "O228": 2.11}, "Ta124": {"N121": 2.15, "N113": 2.18, "N112": 2.3, "N90": 2.33, "N120": 2.33, "Ta95": 2.75, "Al175": 2.89}}, "distances_across_the_vacancy_angstrom": {"Al249–Ta124": {"now": 3.18, "clean": 3.02}, "Al175–Ta124": {"now": 2.89, "clean": 3.35}, "Al175–Al249": {"now": 3.61, "clean": 3.46}}, "new_bonds_between_host_atoms_angstrom": {"Ta124–Al175": 2.89, "Al182–O211": 2.28, "Al225–O269": 1.95, "O228–Al275": 1.84, "O276–Al277": 2.1, "Al293–O295": 2.16}, "broken_bonds_angstrom": {"Al196–O310": 2.41, "Al275–O302": 3.56}, "largest_move_of_a_host_atom_angstrom": {"within 5 Å": 1.11, "beyond": 1.16}, "near_atoms_angstrom": {"Al175": [-1.26, 0.78, 0.61], "Ta124": [-0.26, -0.12, -1.94], "Al249": [2.25, 0.18, 0.0], "O276": [-0.23, 1.76, 1.7], "O144": [2.06, 0.33, 1.77], "N113": [-0.52, 2.04, -1.77], "O190": [-2.21, -0.54, 1.54], "N112": [2.04, 0.1, -1.93], "O212": [0.55, -2.19, 1.71], "Al169": [-1.27, -2.1, 1.44], "O265": [2.09, 2.09, 0.02], "N120": [0.31, -2.38, -1.83], "Al194": [1.31, -0.9, 2.7], "N121": [-2.29, -0.8, -2.08], "O228": [2.65, -1.88, 0.1], "O148": [-2.72, 1.79, 0.14], "Al277": [1.81, 2.2, 1.88], "O310": [4.09, 0.38, 0.03], "N90": [-0.05, -0.53, -4.22], "Ta95": [-0.54, 1.68, -4.0]}}}, "other_minima_without_the_electronic_search": {"r²SCAN": [{"eV_higher": 0.35}, {"eV_higher": 0.66}, {"eV_higher": 0.78}]}, "electrons": {"HSE06": {"oxide_edges_nearest_the_defect_in_the_clean_stack_eV": {"valence": -4.77}, "those_edges_as_the_layer_of_defects_shifts_them_eV": {"valence": -4.64, "conduction": 0.79}, "peaks_that_it_adds_in_that_gap": [{"eV": -1.89, "state": "filled", "states_on_the_near_atoms": 0.8, "mostly_on": ["Al175", "Al249"]}], "bader_electrons_gained_by_the_electrode": 0.73, "bader_charges": {"Al175": 1.82, "Al249": 2.5, "Ta124": 1.39}, "their_changes_from_the_clean_stack": {"Al175": -0.75, "Al249": -0.07, "Ta124": -0.75}, "spin_on_the_near_atoms_muB": 0.0, "shift_of_the_oxide's_bands_eV_by_distance_from_that_interface": {"4 Å": 0.16, "7 Å": 0.26, "10 Å": 0.23, "12 Å": 0.17, "14 Å": 0.11}}, "LAK": {"oxide_edges_nearest_the_defect_in_the_clean_stack_eV": {"valence": -4.11}, "those_edges_as_the_layer_of_defects_shifts_them_eV": {"valence": -3.99, "conduction": 0.49}, "peaks_that_it_adds_in_that_gap": [{"eV": -1.77, "state": "filled", "states_on_the_near_atoms": 0.8, "mostly_on": ["Al175", "Al249"]}], "bader_electrons_gained_by_the_electrode": 0.7, "bader_charges": {"Al175": 1.77, "Al249": 2.52, "Ta124": 1.46}, "their_changes_from_the_clean_stack": {"Al175": -0.81, "Al249": -0.07, "Ta124": -0.75}, "spin_on_the_near_atoms_muB": 0.0, "shift_of_the_oxide's_bands_eV_by_distance_from_that_interface": {"4 Å": 0.17, "7 Å": 0.27, "10 Å": 0.23, "12 Å": 0.18, "14 Å": 0.12}}, "r²SCAN": {"oxide_edges_nearest_the_defect_in_the_clean_stack_eV": {"valence": -3.94}, "those_edges_as_the_layer_of_defects_shifts_them_eV": {"valence": -3.83, "conduction": 0.54}, "peaks_that_it_adds_in_that_gap": [{"eV": -1.58, "state": "filled", "states_on_the_near_atoms": 0.8, "mostly_on": ["Al175", "Al249"]}], "bader_electrons_gained_by_the_electrode": 0.73, "bader_charges": {"Al175": 1.83, "Al249": 2.51, "Ta124": 1.36}, "their_changes_from_the_clean_stack": {"Al175": -0.75, "Al249": -0.07, "Ta124": -0.74}, "spin_on_the_near_atoms_muB": 0.0, "shift_of_the_oxide's_bands_eV_by_distance_from_that_interface": {"4 Å": 0.15, "7 Å": 0.25, "10 Å": 0.22, "12 Å": 0.17, "14 Å": 0.11}}, "PBEsol": {"oxide_edges_nearest_the_defect_in_the_clean_stack_eV": {"valence": -3.54, "conduction": 0.08}, "those_edges_as_the_layer_of_defects_shifts_them_eV": {"valence": -3.44, "conduction": 0.18}, "peaks_that_it_adds_in_that_gap": [{"eV": -1.39, "state": "filled", "states_on_the_near_atoms": 0.8, "mostly_on": ["Al175", "Al249"]}], "bader_electrons_gained_by_the_electrode": 0.68, "bader_charges": {"Al175": 1.82, "Al249": 2.44, "Ta124": 1.29}, "their_changes_from_the_clean_stack": {"Al175": -0.7, "Al249": -0.08, "Ta124": -0.69}, "spin_on_the_near_atoms_muB": 0.0, "shift_of_the_oxide's_bands_eV_by_distance_from_that_interface": {"4 Å": 0.13, "7 Å": 0.24, "10 Å": 0.21, "12 Å": 0.16, "14 Å": 0.1}}}, "run_times": ["search of the defect's forms with the learned potential PET-MAD, 3 runs (314 to 316 atoms): 176 to 655 s each on 16 vCPUs (Intel Xeon).", "relaxation with r²SCAN, 25 runs (314 to 316 atoms): 122 to 2,348 s each on 16 vCPUs (AMD EPYC, AMD EPYC 9755, AMD EPYC 9R45, Intel Xeon, Intel Xeon 6975P-C).", "single point with r²SCAN, 6 runs (314 to 316 atoms): 349 to 3,450 s each on 32 vCPUs (AMD EPYC, AMD EPYC 9755, Intel Xeon).", "relaxations with a learned potential, and not DFT, 3 runs (314 to 316 atoms): 13 to 17 s each on one shared H100.", "relaxation with r²SCAN, 3 runs (315 atoms): 20 to 28 s each on one H100.", "single point with HSE06 (315 atoms): 207 s on one H200.", "single point with HSE06, 3 runs (314 to 316 atoms): 206 to 342 s each on one H100.", "single point with LAK, 2 runs (314 to 315 atoms): 668 to 772 s each on 32 vCPUs (AMD EPYC).", "single point with PBEsol, 2 runs (314 to 315 atoms): 414 to 901 s each on 32 vCPUs (AMD EPYC, AMD EPYC 9755).", "survey of an interstitial's places with the learned potential PET-MAD, 2 runs (316 atoms): 171 to 207 s each on 16 vCPUs (AMD EPYC, Intel Xeon).", "single point with r²SCAN, 2 runs (316 atoms): 20 to 21 s each on one H100.", "single point with LAK, 2 runs (316 atoms): 70 to 109 s each on one H100.", "single point with PBEsol, 2 runs (316 atoms): 35 to 36 s each on one H100."]}